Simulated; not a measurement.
{"formula": "GeNb2O6", "space_group": "Cc", "property": "dielectric response", "method": {"name": "r²SCAN perturbation theory, at 0 K", "program": "dft", "known_error": "In our tests against measurements, in r²SCAN, electronic permittivities over 5, in transition metals' compounds, were typically 16% too high (12 crystals), and static ones from 20 to 40 were 16% off (20, mostly measured at room temperature)."}, "notes": ["The indices and the reflectance, at normal incidence, hold well below the gap and above the vibrations, and the polarisability is by Clausius and Mossotti's relation. A single permittivity is a mean over directions, and the single index and the reflectance follow from the mean electronic permittivity. The principal indices are listed lowest first, and the birefringence is their spread.", "Tensors have x along a and y in the plane of a and b, and a Born tensor is that of the atom at its site's listed position, with a row for each direction of the field. An element's sites are numbered in the structure's order.", "The listed frequencies are harmonic, at Γ and transverse, with each degenerate set given once. Stability away from Γ wasn't calculated.", "The static permittivity is for a cell that keeps its shape, so it leaves out any part from a piezoelectric strain.", "The remaining notes are on the crystal's structure and ground state.", "The gap in r²SCAN is typically 20 to 30% too narrow, by our tests."], "caution": "Some of these results are doubtful; see the notes after them.", "values": {"static_permittivity": 36.7, "electronic_permittivity": 5.85, "ionic_permittivity": 30.9, "refractive_index": 2.42, "principal_refractive_indices": [2.329, 2.398, 2.524], "birefringence": 0.195, "reflectance_below_the_gap": 0.172, "electronic_polarisability_Å3_per_formula_unit": 16.9, "static_permittivity_tensor": [[29.8, 0, 12.6], [0, 43.2, 0], [12.6, 0, 37.2]], "electronic_permittivity_tensor": [[6.03, 0, 0.45], [0, 5.75, 0], [0.45, 0, 5.76]], "born_charges_e": [{"site": "Ge", "mean": 3.03, "tensor": [[3.66, 0.38, 0.1], [0.49, 2.51, 0.33], [0.2, 0.13, 2.92]]}, {"site": "Nb1", "mean": 7.23, "tensor": [[6.83, 0.33, 0.72], [-0.37, 7.78, 0.5], [0.61, -0.48, 7.09]]}, {"site": "Nb2", "mean": 7.21, "tensor": [[6.37, 0.16, 0.59], [-0.07, 7.71, 0.03], [0.75, -0.45, 7.57]]}, {"site": "O1", "mean": -2.82, "tensor": [[-3.84, -1.26, -0.89], [-1.37, -1.93, 0.08], [-0.8, 0.91, -2.68]]}, {"site": "O2", "mean": -2.86, "tensor": [[-1.41, 0.13, 0.01], [0.42, -3.4, -2.26], [0.33, -2.4, -3.77]]}, {"site": "O3", "mean": -3.07, "tensor": [[-2.91, -1.45, -0.29], [-1.13, -3.58, -1.62], [-0.4, -1.49, -2.71]]}, {"site": "O4", "mean": -3.09, "tensor": [[-3.33, -1.55, -0.04], [-1.17, -3.22, -1.39], [-0.21, -1.14, -2.71]]}, {"site": "O5", "mean": -2.93, "tensor": [[-1.13, -0.02, 0], [0.1, -3.39, -2.34], [0.13, -2.68, -4.27]]}, {"site": "O6", "mean": -2.72, "tensor": [[-4.23, -2.25, -0.2], [-1.89, -2.48, 0.04], [-0.61, 0.09, -1.44]]}], "infrared_active_frequencies_cm-1": [86, 104, 115, 124, 134, 137, 142, 158, 166, 184, 192, 197, 210, 216, 217, 231, 241, 253, 254, 266, 274, 274, 297, 305, 315, 331, 339, 344, 347, 376, 381, 384, 411, 414, 417, 432, 436, 440, 468, 473, 485, 544, 564, 572, 635, 693, 695, 715, 839, 880, 910], "permittivity_that_each_adds": [0.01, 0.92, 1.16, 1.03, 0.65, 0.06, 0.16, 6.62, 0.19, 0.14, 0.14, 5.21, 0.52, 1.3, 1.53, 0.01, 0.14, 0.41, 0.01, 0.07, 2.24, 1.2, 0.53, 0.01, 0.02, 0.62, 0.01, 0.01, 0.73, 0.17, 0.02, 0.14, 0.2, 0.13, 0.0, 0.11, 0.46, 0.25, 0.52, 0.12, 1.78, 0.01, 0.13, 0.1, 0.43, 0.26, 0.01, 0.29, 0.06, 0.06, 0.0], "other_optical_frequencies_cm-1": [], "highest_polar_longitudinal_frequency_cm-1": 925}, "structure": {"cell": {"a": 16.862, "b": 4.876, "c": 5.574, "beta": 89.99}, "sites": [["Ge", "4a", 0, 0.1895, 0], ["Nb", "4a", 0.1627, 0.2457, 0.3805], ["Nb", "4a", 0.3255, 0.2567, 0.0232], ["O", "4a", 0.0599, 0.077, 0.2946], ["O", "4a", 0.1321, 0.4588, 0.6309], ["O", "4a", 0.2083, 0.0612, 0.0457], ["O", "4a", 0.2713, 0.4371, 0.3423], ["O", "4a", 0.3483, 0.0415, 0.7598], ["O", "4a", 0.4213, 0.4253, 0.0756]], "relaxed_in": "r²SCAN", "starting_structure": "a guess, made by putting other elements into another crystal's structure, and relaxing or resizing it with learned potentials"}, "ground_state": {"method": "r²SCAN", "program": "dft", "energy_above_hull_meV_per_atom": 17, "magnetic_order": "none"}, "notes_on_the_results": {"notes": ["The k-mesh may be coarse for the vibrations. It wasn't refined further, since a small error in their forces would change the static permittivity by under 4%.", "Of the 30.9 that the ions add to the mean permittivity, 6.62 comes from the vibration at 158 cm⁻¹ (kinetic energy 55% O, 28% Ge and 17% Nb) and 5.21 from that at 197 cm⁻¹ (69% O and 24% Nb). The lowest vibration that adds 0.1 or more is at 104 cm⁻¹ (61% Nb and 31% O), and adds 0.92. The polar vibrations' mean frequency, weighted by what each adds and taken over inverse squares, is 189 cm⁻¹.", "The lowest optical vibration's kinetic energy is 66% Ge and 24% Nb, and the highest one's 97% O."]}, "run_times": {"this_property": ["r²SCAN DFPT Γ-point phonons, permittivity and Born charges with their ground state (18 atoms, 72 k-points, further k-points of its own for the field's response): 89 s on 16 vCPUs (AMD EPYC)."]}}